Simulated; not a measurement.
{"formula": "Na2UF6", "space_group": "P321", "property": "altermagnetism and spin splitting", "method": {"name": "r²SCAN+U (U = 1 eV on uranium)", "program": "dft", "known_error": "Its classing of a given order agreed with a second analysis for all 137 antiferromagnets in our tests, so it is as sure as the calculated order and structure."}, "notes": ["These values belong to the calculated collinear order, which may well not be the real one, and another order would have others.", "The values leave out spin–orbit coupling.", "The remaining notes are on the crystal's structure and ground state.", "A real form can lie above another if it is made at high pressure or temperature. DFT can also misrank two forms, as r²SCAN puts rutile above anatase, and hcp Co above bcc.", "The moments on uranium are the spins alone, without the orbital moment, which opposes the spin and is usually as large or larger. The real moments on uranium, and their order, may be quite different, or they may vanish.", "In our tests on UO₂, CeO₂ and CeF₃, the gap in r²SCAN+U was about 1 to 3 eV too narrow (against the measured gaps in Chen and Kaltsoyannis, J. Phys. Chem. C 126, 11426, 2022; Lukens et al., Chemical Science, 2023; and Itoh et al., Journal of Luminescence, 2009).", "With spin–orbit coupling a gap in r²SCAN+U is usually too narrow, so it needn't be nearer the real one than the gap without.", "r²SCAN+U can choose the wrong magnetic order, or give one to a crystal that really has none."], "caution": "The crystal's structure or ground state is in some doubt; see the notes after the results.", "values": {"is_altermagnet": false, "largest_spin_moment_within_a_sphere_μB": 1.68}, "structure": {"cell": {"a": 5.935, "c": 3.744}, "sites": [["Na", "2d", "1/3", "2/3", 0.4282], ["U", "1a", 0, 0, 0], ["F", "3e", 0.6241, 0, 0], ["F", "3f", 0.2526, 0, 0.5]], "relaxed_in": "r²SCAN+U (U = 1 eV on uranium)", "starting_structure": "a calculated one from the Materials Project"}, "ground_state": {"method": "r²SCAN+U", "program": "dft", "energy_above_hull_meV_per_atom": 18, "magnetic_order": "antiferromagnetic"}, "notes_on_the_results": {"notes": ["In the calculated order, spins are opposed in all of the U–U pairs at 3.74 Å. The real crystal's pattern can be another.", "It isn't an altermagnet, since a translation takes one spin's atoms to the other's, which makes the two spins' bands the same at every k-point. None of the orders that were searched is one.", "The remaining notes are on the crystal's structure and ground state.", "The crystal lies 18 meV per atom above another structure of this formula, a measured one (COD 1001038) in space group P3.", "An order of the f orbitals strains the crystal by up to 0.7% and shifts atoms by up to 0.02 Å, which is averaged out in the structure that is given."]}}